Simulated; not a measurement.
{"formula": "Ra4NpN5", "space_group": "I4", "property": "Mössbauer parameters", "of": {"nucleus": "237Np"}, "method": {"name": "r²SCAN", "program": "dft", "known_error": "In our tests its isomer shifts missed 6 measured ones by 6 mm/s on average, of a range of 92."}, "notes": ["The parameters are for atoms at rest. They are calculated with harder PAW data than usual. Velocities are for the γ ray of 59.54 keV. The coupling is eQVzz, for the ground level's tabulated quadrupole moment Q of +3886 mb (Stone, IAEA, INDC(NDS)-0833, 2021).", "The isomer shift is against NpAl₂, from the density at the nucleus by a straight line that is fitted to the measured shifts of 6 sites. So few sites, of which only one is in a metal, make the known error itself unsure. The one of Np(VI) was missed by 16 mm/s when it was left out of the fit. We haven't compared this nucleus's calculated couplings with measured ones.", "Spin–orbit coupling is left out, which can move the gradients at and beside Np. In our tests it moved some heavy elements' by next to nothing, and Bi's in Bi₂Se₃ by over half.", "The line was fitted to shifts from −57 to +35 mm/s, so one outside that range may be further off.", "The remaining notes are on the crystal's structure and ground state.", "Nearly all the compounds of Ra from which the hull is built are copies of like elements' compounds, so a missing competing phase is likelier than usual.", "With spin–orbit coupling a gap in r²SCAN is usually too narrow, so it needn't be nearer the real one than the gap without."], "structure": {"cell": {"a": 8.754, "c": 5.716}, "sites": [["Ra", "8c", 0.1011, 0.2963, 0], ["Np", "2a", 0, 0, 0.4844], ["N", "2a", 0, 0, 0.1025], ["N", "8c", 0.0813, 0.2211, 0.5038]], "relaxed_in": "r²SCAN", "starting_structure": "a guess, made by putting other elements into another crystal's structure, with its cell estimated from like compounds, by learned potentials and a fit to DFT's volumes"}, "values": {"sites": {"Np": {"isomer_shift_mm_per_s": -61, "quadrupole_coupling_mm_per_s": null}}}, "ground_state": {"method": "r²SCAN", "program": "dft", "energy_above_hull_meV_per_atom": 36, "magnetic_order": "none"}, "notes_on_the_results": {"notes": ["At Np the calculation gives a quadrupole coupling eQVzz of +82.96 mm/s, from Vzz = +42.4 along c (towards a neighbouring N) and η = 0, with Vzz in 10²¹ V/m².", "No quadrupole coupling is given as a value, since the f shell may be partly filled, and this calculation can't be relied on for which of its orbitals are filled.", "The remaining notes are on the crystal's structure and ground state.", "At its size, the gap in r²SCAN is typically 20 to 40% too narrow, by our tests, and can be under half the real one."]}, "run_times": {"this_property": ["r²SCAN single point with electric field gradients (10 atoms, 180 k-points, 800 eV cutoff): 2.4 min on 4 vCPUs (Intel Xeon)."]}}